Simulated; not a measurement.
{"formula": "CaCrP2O7", "space_group": "P-1", "property": "lattice thermal conductivity", "of": {"temperature_K": 600}, "method": {"name": "the phonons' Boltzmann equation with three-phonon, four-phonon and isotope scattering but none by spins, and wave-like tunnelling between branches, on forces from r²SCAN+U", "program": "The DFT code, phono3py 4.13 and FourPhonon 1.3, with our own scripts for the force constants", "known_error": "In our test of r²SCAN near 300 K on 7 crystals with such strongly damped phonons, it was typically a factor of 1.4 from the measured value, and mostly too low. None of those was a metal or a magnet, or held hydrogen."}, "notes": ["The conductivity is a mean over directions, for the perfect lattice as it is at 0 K, whether or not that survives to this temperature.", "The force constants were fitted to the forces in 70 randomly displaced supercells, with Born charges found by perturbation theory with PBEsol+U, on the crystal as relaxed in that, with a U of 2.8 eV on Cr.", "The forces are those of the antiferromagnetic state that was calculated, at 0 K. Heat that the spins carry is left out, and so is their scattering of phonons. That scattering would lower the lattice's part, above all where the spins are disordered. In our test at 300 K, MnF₂, MnO and MnTe, and NiO and Fe₂O₃ with a U, came out at 0.7 to 1.4 times their measured conductivities, but Cr₂O₃ at 3.4 times.", "The strongest bonds set the cubic forces' share, which says little of a loosely held atom.", "The carriers' medians are weighted by the heat that each mode carries, and that of the free path needn't be the product of the other two. These medians follow whichever modes still carry the heat, so more scattering can raise them.", "Branches are counted from the lowest at each wavevector.", "The phonons' mesh has 343 wavevectors, and a listed mode's share of the heat is that of all its equivalent wavevectors together. The modes nearest Γ also stand for the longer waves that the mesh misses, so their shares, and those of the lowest frequencies, depend on the mesh. The four-phonon rates are sampled at random, so the lifetime and share of a mode that is scattered mostly that way can be far off.", "Tunnelling between branches is in the conductivity, and is left out of the shares of the heat and of the medians.", "The grains' walls are taken to scatter every phonon. The values by axis within one grain have the bulk crystal's tunnelling.", "An element's sites are numbered in the order in which the structure lists them.", "The heat capacity and the diffusivity too are the vibrations' alone.", "Wavevectors q are in the reciprocal axes of the conventional cell.", "The remaining notes are on the crystal's structure and ground state.", "In our tests on oxides, the gap in r²SCAN with a U missed measured ones by 0.5 eV on average, and was about as often too wide as too narrow.", "r²SCAN+U can choose the wrong magnetic order, or give one to a crystal that really has none."], "caution": "Some of these results are doubtful; see the notes after them.", "values": {"conductivity_W_per_m_K": 1.6, "conductivity_by_axis_W_per_m_K": {"a": 1.6, "b": 2.0, "c": 1.1}, "principal_conductivities_W_per_m_K": [1.1, 1.5, 2.0], "isotopically_pure_conductivity_W_per_m_K": 1.6, "conductivity_in_100_nm_grains_W_per_m_K": 1.5, "conductivity_by_axis_within_one_100_nm_grain_W_per_m_K": {"a": 1.5, "b": 1.9, "c": 1.1}, "frequency_below_which_heat_is_carried_in_100_nm_grains_cm-1": {"50%": 100, "90%": 548}, "percent_of_heat_by_the_lowest_three_branches_in_100_nm_grains": 47, "lattice_thermal_diffusivity_mm2_per_s": 0.52, "isochoric_heat_capacity_MJ_per_m3_K": 3.01, "heat_carriers": {"median_free_path_nm": 1.6, "median_speed_km_per_s": 2.7, "median_lifetime_ps": 0.61, "percent_of_heat_capacity_that_carries_half_the_heat": 1.7}, "frequency_below_which_heat_is_carried_cm-1": {"50%": 85, "90%": 520}, "percent_of_heat_by_frequency_cm-1": {"0 to 200": 77, "200 to 400": 12, "400 to 600": 4, "600 to 800": 0, "800 to 1000": 1, "1000 to 1200": 5, "over 1200": 1}, "percent_of_heat_by_branch": {"1": 21, "2": 23, "3": 7, "4": 3, "5": 2, "6": 3, "7 to 66": 40}, "modes_that_carry_the_most_heat": [{"branch": 1, "at": "q = (0, 1/7, 0)", "equivalent_wavevectors": 2, "frequency_cm-1": 23, "speed_km_per_s": 2.8, "lifetime_ps": 27, "percent_of_heat": 4.8}, {"branch": 2, "at": "q = (1/7, 0, 0)", "equivalent_wavevectors": 2, "frequency_cm-1": 31, "speed_km_per_s": 3.8, "lifetime_ps": 9.0, "percent_of_heat": 3.0}, {"branch": 2, "at": "q = (1/7, 0, −1/7)", "equivalent_wavevectors": 2, "frequency_cm-1": 31, "speed_km_per_s": 3.1, "lifetime_ps": 13, "percent_of_heat": 2.4}, {"branch": 1, "at": "q = (0, 0, 1/7)", "equivalent_wavevectors": 2, "frequency_cm-1": 20, "speed_km_per_s": 3.3, "lifetime_ps": 9.4, "percent_of_heat": 2.0}, {"branch": 2, "at": "q = (0, 0, 1/7)", "equivalent_wavevectors": 2, "frequency_cm-1": 22, "speed_km_per_s": 3.4, "lifetime_ps": 7.9, "percent_of_heat": 1.7}, {"branch": 2, "at": "q = (0, 1/7, 0)", "equivalent_wavevectors": 2, "frequency_cm-1": 31, "speed_km_per_s": 3.6, "lifetime_ps": 5.8, "percent_of_heat": 1.7}, {"branch": 1, "at": "q = (1/7, 1/7, 0)", "equivalent_wavevectors": 2, "frequency_cm-1": 29, "speed_km_per_s": 3.2, "lifetime_ps": 6.8, "percent_of_heat": 1.6}, {"branch": 1, "at": "q = (1/7, 0, 0)", "equivalent_wavevectors": 2, "frequency_cm-1": 26, "speed_km_per_s": 3.2, "lifetime_ps": 6.0, "percent_of_heat": 1.4}], "heat_capacity_weighted_anharmonic_linewidth_percent_of_frequency": 7.1, "that_linewidth_without_four_phonon_scattering_percent": 4.5, "cubic_forces_at_classical_thermal_displacements_percent_of_harmonic": 19, "four_phonon_percent_of_heat_carrying_phonons_scattering": 34, "tunnelling_percent_of_conductivity": 50}, "structure": {"cell": {"a": 6.239, "b": 6.467, "c": 7.058, "alpha": 82.7, "beta": 88.43, "gamma": 68.1}, "sites": [["Ca", "2i", 0.2152, 0.2637, 0.3829], ["Cr", "2i", 0.2309, 0.8855, 0.836], ["P", "2i", 0.2638, 0.7747, 0.3739], ["P", "2i", 0.3319, 0.3493, 0.8822], ["O", "2i", 0.103, 0.988, 0.2534], ["O", "2i", 0.1458, 0.6207, 0.4585], ["O", "2i", 0.1639, 0.5911, 0.8713], ["O", "2i", 0.2477, 0.1986, 0.7831], ["O", "2i", 0.3865, 0.8498, 0.5186], ["O", "2i", 0.4257, 0.2486, 0.0852], ["O", "2i", 0.4479, 0.6307, 0.2345]], "relaxed_in": "r²SCAN+U (U = 1 eV on Cr)", "starting_structure": "a measured one from the Crystallography Open Database"}, "ground_state": {"method": "r²SCAN+U", "program": "dft", "energy_above_hull_meV_per_atom": 15, "magnetic_order": "antiferromagnetic"}, "notes_on_the_results": {"notes": ["The direction of the lowest principal value lies 13° from c.", "The conductivity would be 35% higher without four-phonon scattering, and unchanged in the relaxation-time approximation.", "Our own correction for the longest sound waves, which phono3py's mesh samples poorly, gives 6% of the conductivity.", "Tunnelling isn't calculated again for the mean values without four-phonon scattering, with one isotope of each element and in grains, but is held at 0.78 W/(m K).", "By the fitted force constants, the lowest optical mode at Γ is 68 cm⁻¹, with 66% of its kinetic energy on O (25% on O7 and 21% on O1), 20% on Cr and 11% on Ca; and the lowest mode of the waves that double the cell, at q = (1/2, 1/2, 1/2), is 44 cm⁻¹, with 63% of its kinetic energy on O (21% on O1 and 15% on O7) and 27% on Ca.", "At 600 K its phonons are strongly damped. Heat then also shifts their frequencies, which is left out, and can change the value by a third or more.", "A separate calculation of its harmonic spectrum, by frozen waves, found no imaginary mode at its own wavevectors."]}, "run_times": {"this_property": ["Drawing of randomly displaced supercells: 5 s on 4 vCPUs (AMD EPYC).", "r²SCAN+U single point, 74 runs (spin-polarised): from 29 s (176 atoms, 1 k-point) to 4.0 min (220 atoms, 6 k-points) on 16 vCPUs (AMD EPYC), summing to 84 min.", "PBEsol+U single point, 3 runs (44 atoms, spin-polarised): from 14 s (24 k-points) to 39 s (96 k-points) on 16 vCPUs (AMD EPYC), summing to 76 s.", "PBEsol+U search for the lowest filling of the orbitals (44 atoms, 6 k-points, spin-polarised, light settings): 13 s on 4 vCPUs (AMD EPYC).", "PBEsol+U relaxation (44 atoms, 24 k-points, spin-polarised, 9 steps): 34 s on 16 vCPUs (AMD EPYC).", "PBEsol+U single point with band energies, 2 runs (44 atoms, 96 k-points, spin-polarised): 61 s (bands at 45 k-points) and 75 s (bands at 82 k-points) on 16 vCPUs (AMD EPYC).", "PBEsol+U DFPT permittivity and Born charges with their ground state (44 atoms, 32 k-points, 128-point k-mesh for the field's response in a reduced basis, spin-polarised): 14 min on 32 vCPUs (AMD EPYC).", "phono3py and FourPhonon, phonon Boltzmann transport with three-phonon scattering and randomly sampled four-phonon processes, after a fit of force constants to given forces (22 atoms, 343 three-phonon q-points): 18 min on 16 vCPUs (AMD EPYC).", "Together these used 36 vCPU-hours."]}}